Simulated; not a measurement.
{"formula": "Mg2RuB6", "space_group": "Pbam", "property": "electric field gradients and quadrupole couplings", "method": {"name": "r²SCAN", "program": "dft", "known_error": "In our tests on 74 crystals, 83 quadrupole couplings of various elements lay typically 10% from the measured ones, and within 25% four times in five, though small ones can be far off."}, "notes": ["The gradients are for atoms at rest. Vzz is the tensor's principal value of largest size. A coupling is the size of eQVzz/h, for the isotope's tabulated quadrupole moment Q (Stone, IAEA, INDC(NDS)-0833, 2021). A site's number counts its element's sites in the structure's order."], "caution": "Some of these results are doubtful; see the notes after them.", "values": {"sites": {"Mg1": {"Vzz_1e21_V_per_m2": 0.26, "asymmetry": 0.77, "isotope": "25Mg", "quadrupole_coupling_size_MHz": 1.26, "highest_NQR_line_MHz": 0.347}, "Mg2": {"Vzz_1e21_V_per_m2": -0.55, "asymmetry": 0.29, "isotope": "25Mg", "quadrupole_coupling_size_MHz": 2.66, "highest_NQR_line_MHz": 0.786}, "Ru": {"Vzz_1e21_V_per_m2": 5.21, "asymmetry": 0.58, "isotope": "101Ru", "quadrupole_coupling_size_MHz": 58.0, "highest_NQR_line_MHz": 16.4}, "B1": {"Vzz_1e21_V_per_m2": -1.21, "asymmetry": 0.49, "Vzz_axis": "towards a neighbouring B", "isotope": "11B", "quadrupole_coupling_size_MHz": 1.19, "highest_NQR_line_MHz": 0.616}, "B2": {"Vzz_1e21_V_per_m2": -1.2, "asymmetry": 0.73, "Vzz_axis": "towards a neighbouring B", "isotope": "11B", "quadrupole_coupling_size_MHz": 1.17, "highest_NQR_line_MHz": 0.637}, "B3": {"Vzz_1e21_V_per_m2": 2.04, "asymmetry": 0.13, "Vzz_axis": "along c", "isotope": "11B", "quadrupole_coupling_size_MHz": 2.0, "highest_NQR_line_MHz": 1.0}, "B4": {"Vzz_1e21_V_per_m2": -1.19, "asymmetry": 0.69, "Vzz_axis": "at 27° to its shortest bond (to B)", "isotope": "11B", "quadrupole_coupling_size_MHz": 1.17, "highest_NQR_line_MHz": 0.63}, "B5": {"Vzz_1e21_V_per_m2": 1.21, "asymmetry": 0.96, "Vzz_axis": "along c", "isotope": "11B", "quadrupole_coupling_size_MHz": 1.19, "highest_NQR_line_MHz": 0.68}, "B6": {"Vzz_1e21_V_per_m2": -1.01, "asymmetry": 0.39, "Vzz_axis": "towards a neighbouring B", "isotope": "11B", "quadrupole_coupling_size_MHz": 0.988, "highest_NQR_line_MHz": 0.506}}}, "structure": {"cell": {"a": 8.861, "b": 11, "c": 3.447}, "sites": [["Mg", "4g", 0.055, 0.1301, 0], ["Mg", "4g", 0.1698, 0.4135, 0], ["Ru", "4g", 0.1436, 0.68, 0], ["B", "4h", 0.019, 0.2886, 0.5], ["B", "4h", 0.0555, 0.564, 0.5], ["B", "4h", 0.0928, 0.9747, 0.5], ["B", "4h", 0.1329, 0.8196, 0.5], ["B", "4h", 0.2017, 0.2395, 0.5], ["B", "4h", 0.2435, 0.0792, 0.5]], "relaxed_in": "r²SCAN", "starting_structure": "a calculated one from the Open Quantum Materials Database"}, "ground_state": {"method": "r²SCAN", "program": "dft", "energy_above_hull_meV_per_atom": 0, "magnetic_order": "none"}, "notes_on_the_results": {"notes": ["By Löwdin's projections, B1's p orbital along the axis of Vzz holds 0.96 electrons, and the two across it 0.90 each on average; B3's p orbital along the axis of Vzz holds 0.86 electrons, and the two across it 0.99 each on average; B5's p orbital along the axis of Vzz holds 0.91 electrons, and the two across it 0.94 each on average. These counts move charge from anions to cations, so they compare only between sites with like neighbours, and to about 0.03 electron. In our tests an imbalance of under 0.2 electron followed the gradient poorly.", "At Mg1, Mg2 and Ru, a coarser mesh of k-points may change the gradient by up to a quarter, or by 0.04 × 10²¹ V/m² where it is small.", "Where the asymmetry is near 1, Vzz's sign and axis say little."]}, "run_times": {"this_property": ["r²SCAN single point with electric field gradients, 2 runs (36 atoms): 15 s (162 k-points) and 19 s (320 k-points) on 16 vCPUs (Intel Xeon).", "r²SCAN single point (36 atoms, 264 k-points): 28 s on 16 vCPUs (Intel Xeon).", "Together these used 17 vCPU-minutes."]}}